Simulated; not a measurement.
{"formula": "Sr3CaGe2", "space_group": "Ibam", "property": "electric field gradients and quadrupole couplings", "method": {"name": "r²SCAN", "program": "dft", "known_error": "In our tests on 74 crystals, 83 quadrupole couplings of various elements lay typically 10% from the measured ones, and within 25% four times in five, though small ones can be far off."}, "notes": ["The gradients are for atoms at rest. Vzz is the tensor's principal value of largest size. A coupling is the size of eQVzz/h, for the isotope's tabulated quadrupole moment Q (Stone, IAEA, INDC(NDS)-0833, 2021). A site's number counts its element's sites in the structure's order."], "caution": "Some of these results are doubtful; see the notes after them.", "structure": {"cell": {"a": 7.453, "b": 15.444, "c": 7.129}, "sites": [["Sr", "4a", 0, 0, 0.25], ["Sr", "8j", 0.1928, 0.3107, 0], ["Ca", "4b", 0.5, 0, 0.25], ["Ge", "8j", 0.2313, 0.6135, 0]], "relaxed_in": "r²SCAN", "starting_structure": "a calculated one from the Alexandria database"}, "values": {"sites": {"Sr1": {"Vzz_1e21_V_per_m2": 3.3, "asymmetry": 0.96, "isotope": "87Sr", "quadrupole_coupling_size_MHz": 24.3, "highest_NQR_line_MHz": 3.73}, "Sr2": {"Vzz_1e21_V_per_m2": -4.31, "asymmetry": 0.97, "isotope": "87Sr", "quadrupole_coupling_size_MHz": 31.8, "highest_NQR_line_MHz": 4.87}, "Ca": {"Vzz_1e21_V_per_m2": -0.7, "asymmetry": 0.41, "Vzz_axis": "along c", "isotope": "43Ca", "quadrupole_coupling_size_MHz": 0.686, "highest_NQR_line_MHz": 0.144}, "Ge": {"Vzz_1e21_V_per_m2": -1.46, "asymmetry": 0.31, "isotope": "73Ge", "quadrupole_coupling_size_MHz": 6.93, "highest_NQR_line_MHz": 1.15}}}, "ground_state": {"method": "r²SCAN", "program": "dft", "energy_above_hull_meV_per_atom": 68, "magnetic_order": "none"}, "notes_on_the_results": {"notes": ["Where the asymmetry is near 1, Vzz's sign and axis say little.", "The remaining notes are on the crystal's structure and ground state.", "At its size, the gap in r²SCAN is typically 20 to 40% too narrow, by our tests, and can be under half the real one."]}, "run_times": {"this_property": ["r²SCAN single point with electric field gradients (12 atoms, 96 k-points): 11 s on 4 vCPUs (AMD EPYC)."]}}